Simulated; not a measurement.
{"material": "amorphous SiO₂/largely crystalline HfO₂ with an oxide layer of 50% Ag and 50% Dy", "family": "dipole layers between amorphous silica and largely crystalline hafnia", "design": {"dopant": "Ag", "codopant": "Dy", "share": 50}, "added_cations_1e14_per_cm2": {"Ag": 3.63, "Dy": 3.63}, "method": "Learned potentials made this structure. NEP89 quenched the two films, and PET-MAD relaxed them, and then, with every mass set to 25 u, melted the middle of the stack at 5000 K, held it at 3200 K for 4.5 ps, cooled it to 1400 K in 9 ps and then to 100 K, and relaxed it. r²SCAN in our DFT code at 500 eV (PAW, Γ point, dipole correction) then relaxed it for up to 12 steps, towards 0.12 eV/Å. Atoms tagged 0 stayed where the potentials put them, and those tagged 2 moved as one body. The undoped stacks' and crystalline oxides' values were calculated beforehand in our DFT code, with the same PAW files. A threshold shift is the vacuum step of a blank, which is the same stack with a layer of HfO₂, less this stack's. The learned potential is poor for open 4f shells, so it melted Y in place of Dy, and only the DFT relaxation tells the two apart. There Dy is trivalent, with its 4f electrons held in the core, so their levels are left out of the gap.", "check_against_measurements": "This method missed its check: for six elements, differences between mean shifts were 0.32 V off, where 0.25 was allowed and predicting no change gives 0.44. That supports a large change's direction, and not its size. The other quantities are unchecked. No measured shift was compared for Ag. Measured with Dy alone, in other stacks: about −0.25 V from a 1 nm cap, of which an unknown share reached the interface (Van Elshocht et al., Journal of Vacuum Science and Technology B 27, 209, 2009).", "limits": "There is no silicon channel, gate metal or fixed charge, and the layer was put at the interface by hand. The potentials have no explicit long-range electrostatics. PET-MAD's energies favour large dipoles more than r²SCAN's do, so it probably exaggerates differences between layers. The slab's free faces can set its gap. The melt's height is fixed by an assumed volume for each oxide, which the added thickness mostly repeats.", "note": "This is one small glass. Its step scatters from glass to glass by 0.6 to 1.2 V, depending on the layer, so only the mean of many is a prediction. A state's shares are as our DFT code divides it among the atoms, and another division would give other shares.", "caution": "Some of these results are doubtful; see the notes after them.", "zero_of_the_shifts": "The blank only adds HfO₂ to HfO₂, which should shift nothing, yet its vacuum step lies 0.26 ± 0.05 V from that of the stack with no layer, for an unknown cause. So the zero of these shifts is unsure by about that much, and those from the blank were mostly more negative than the measured ones.", "threshold_shift_of_all_cells_V": {"mean": -0.834, "standard_error": 0.084, "cells": 120, "mean_from_the_stack_with_no_layer": -0.566}, "r2SCAN": {"vacuum_step_hafnia_less_silica_eV": -0.664, "slab_gap_eV": 2.563, "highest_filled_state_shares": {"O": 0.4, "Si": 0.02, "Hf": 0.01, "Dy": 0.01, "Ag": 0.57}, "lowest_empty_state_shares": {"O": 0.4, "Si": 0.03, "Hf": 0.02, "Dy": 0.03, "Ag": 0.53}, "threshold_shift_V": -0.764, "largest_force_left_eV_per_angstrom": 0.465, "dopants": {"Ag": {"effective_coordination_number": 3.33, "oxygen_bond_angstrom": 2.377, "share_of_its_oxygens_on_Si": 0.77, "share_of_its_oxygens_on_Hf": 0.31}, "Dy": {"effective_coordination_number": 6.04, "oxygen_bond_angstrom": 2.295, "share_of_its_oxygens_on_Si": 0.45, "share_of_its_oxygens_on_Hf": 0.65}}, "Si_O_Si_bridges": 42, "oxygens_on_one_Si": 12, "O_O_bonds": 0}, "structure_from_the_learned_potentials": {"cell_angstrom": [10.5, 10.5, 29.0], "elements": "O Si Si Si O O O Si O O O Si Si O Si O Si Si Si O Si O O Si O O O Si Si O O O O O Si O O Si O O Si O O O O Si O O Si O O O O Si O Si O O O Si Si O O Si O O O O O O O O O O O O O O O Hf O O O Hf O O O Hf O O Hf O Hf O O O O Hf O O O Hf O O Hf O O Hf Hf Hf O O O Hf O Hf O O O O O Hf Hf Hf Hf O O O Hf Hf O O Hf O O O Hf Hf Hf O Hf O O O O Dy Ag Dy O Dy O O Dy Ag O O O O Ag Ag", "tags": "0011110000011011100100011010011000111010011111001101010011111000110111101221211111121212122121112112222112212112212122121212211112221222112122211111111111111111", "positions_angstrom": [[3.377, 3.662, 6.032], [4.443, 4.417, 7.016], [7.122, 6.529, 9.196], [0.253, 1.178, 15.48], [7.462, 6.942, 12.364], [1.837, 7.037, 12.072], [4.053, 10.207, 8.48], [3.452, 9.07, 7.477], [10.32, 10.194, 5.845], [0.429, 7.787, 7.128], [9.6, 4.135, 7.343], [1.536, 0.041, 13.027], [4.788, 0.257, 9.861], [0.727, 4.237, 5.388], [5.0, 3.561, 12.873], [4.188, 1.744, 9.796], [0.781, 8.028, 11.451], [1.226, 7.245, 8.477], [0.24, 4.218, 8.462], [3.863, 6.625, 18.428], [5.361, 7.169, 6.96], [0.87, 9.965, 8.3], [9.397, 2.346, 5.354], [8.281, 8.04, 11.487], [0.729, 1.342, 10.107], [4.699, 8.564, 6.573], [8.292, 1.87, 11.012], [9.644, 3.925, 5.756], [10.428, 0.563, 8.975], [1.095, 9.595, 11.805], [9.076, 10.384, 9.541], [4.219, 6.012, 6.893], [7.773, 5.666, 7.987], [6.551, 6.678, 5.968], [1.334, 2.302, 11.254], [4.653, 3.754, 11.283], [9.891, 3.799, 9.781], [0.819, 9.331, 6.8], [2.679, 9.91, 13.946], [2.749, 7.837, 8.315], [1.814, 3.294, 6.234], [8.114, 7.599, 9.925], [2.127, 1.415, 12.353], [0.231, 0.4, 13.985], [6.653, 6.519, 18.459], [4.833, 7.614, 14.924], [6.019, 4.172, 6.623], [0.948, 5.666, 8.573], [7.856, 0.368, 10.475], [6.446, 0.371, 9.704], [9.992, 1.498, 7.722], [9.77, 7.861, 12.059], [1.41, 1.772, 5.824], [3.823, 3.27, 9.98], [2.364, 9.515, 6.349], [7.235, 5.285, 6.478], [3.242, 7.209, 14.918], [2.268, 3.4, 10.514], [0.64, 7.848, 9.854], [9.214, 3.237, 11.154], [7.082, 5.42, 11.928], [4.112, 3.984, 8.54], [5.928, 7.349, 8.488], [10.37, 1.303, 6.14], [6.572, 5.551, 10.377], [0.046, 2.928, 12.045], [1.483, 3.366, 7.832], [7.834, 9.655, 11.666], [4.535, 10.113, 11.308], [8.352, 4.384, 11.893], [4.042, 1.058, 15.588], [8.346, 4.826, 5.361], [6.044, 4.843, 13.026], [3.429, 5.455, 21.828], [10.428, 0.204, 21.825], [8.558, 4.015, 19.561], [6.928, 7.982, 21.638], [5.172, 1.615, 20.013], [3.656, 3.677, 13.812], [3.314, 8.283, 19.433], [0.032, 4.887, 18.133], [1.801, 1.664, 20.056], [3.116, 4.661, 16.904], [10.429, 3.981, 23.214], [6.534, 0.421, 15.301], [8.677, 2.687, 23.585], [6.781, 1.722, 17.676], [1.678, 1.318, 22.108], [5.211, 3.56, 16.109], [5.177, 7.94, 23.593], [3.429, 3.98, 23.21], [5.651, 6.465, 15.682], [5.18, 1.317, 22.108], [1.435, 7.538, 17.473], [3.452, 9.833, 17.954], [5.242, 4.061, 19.056], [3.427, 2.728, 21.624], [3.294, 2.913, 15.754], [8.446, 1.49, 19.937], [1.682, 5.127, 23.644], [3.428, 0.202, 21.822], [8.678, 6.573, 22.125], [1.678, 2.687, 23.578], [5.346, 8.325, 13.569], [2.0, 5.681, 18.194], [8.679, 10.384, 23.642], [10.429, 5.457, 21.832], [7.083, 8.237, 19.414], [10.427, 9.237, 23.22], [1.746, 0.615, 18.357], [1.663, 6.861, 19.982], [5.178, 2.686, 23.58], [10.421, 2.732, 21.627], [8.51, 5.586, 18.227], [5.179, 5.126, 23.643], [10.411, 7.991, 19.33], [10.419, 7.984, 21.639], [8.676, 7.941, 23.6], [9.181, 1.481, 15.801], [6.927, 2.73, 21.625], [6.823, 9.562, 17.902], [8.678, 1.32, 22.11], [6.877, 2.74, 19.489], [5.18, 6.569, 22.121], [6.93, 3.979, 23.213], [8.76, 6.781, 20.019], [4.75, 8.958, 15.921], [8.946, 9.331, 19.431], [5.366, 0.092, 16.96], [3.428, 9.235, 23.217], [6.93, 5.455, 21.83], [1.68, 10.382, 23.639], [0.032, 3.265, 19.536], [5.177, 10.382, 23.64], [1.676, 7.941, 23.592], [8.68, 5.128, 23.646], [5.336, 5.294, 17.256], [3.614, 2.938, 19.555], [6.928, 9.235, 23.219], [9.346, 7.327, 17.603], [1.678, 6.57, 22.122], [6.929, 0.202, 21.825], [3.426, 7.98, 21.636], [5.185, 8.566, 19.883], [1.319, 2.38, 15.478], [2.5, 8.925, 15.997], [8.279, 10.405, 13.957], [7.05, 2.64, 15.575], [3.162, 2.034, 17.83], [4.879, 0.05, 13.642], [0.028, 1.804, 18.226], [7.419, 4.491, 16.962], [8.658, 0.458, 17.996], [2.546, 5.52, 13.398], [1.398, 9.449, 19.448], [1.956, 4.164, 19.604], [0.818, 10.483, 16.53], [5.785, 2.225, 13.346], [3.857, 7.957, 11.818], [0.028, 6.698, 15.827]]}, "structure_after_r2SCAN": {"cell_angstrom": [10.5, 10.5, 29.0], "elements": "O Si Si Si O O O Si O O O Si Si O Si O Si Si Si O Si O O Si O O O Si Si O O O O O Si O O Si O O Si O O O O Si O O Si O O O O Si O Si O O O Si Si O O Si O O O O O O O O O O O O O O O Hf O O O Hf O O O Hf O O Hf O Hf O O O O Hf O O O Hf O O Hf O O Hf Hf Hf O O O Hf O Hf O O O O O Hf Hf Hf Hf O O O Hf Hf O O Hf O O O Hf Hf Hf O Hf O O O O Dy Ag Dy O Dy O O Dy Ag O O O O Ag Ag", "tags": "0011110000011011100100011010011000111010011111001101010011111000110111101221211111121212122121112112222112212112212122121212211112221222112122211111111111111111", "positions_angstrom": [[3.377, 3.662, 6.032], [4.443, 4.417, 7.016], [7.18, 6.596, 9.168], [0.71, 1.076, 15.093], [7.892, 6.967, 12.29], [1.176, 7.174, 12.737], [4.053, 10.207, 8.48], [3.452, 9.07, 7.477], [10.32, 10.194, 5.845], [0.429, 7.787, 7.128], [9.6, 4.135, 7.343], [2.018, 0.004, 12.738], [4.805, 0.338, 9.779], [0.727, 4.237, 5.388], [5.255, 3.606, 12.638], [4.0, 1.733, 9.804], [0.729, 8.148, 11.525], [1.226, 7.245, 8.477], [0.24, 4.218, 8.462], [4.326, 6.659, 17.704], [5.361, 7.169, 6.96], [0.87, 9.965, 8.3], [9.397, 2.346, 5.354], [8.224, 8.277, 11.375], [0.773, 1.369, 10.059], [4.699, 8.564, 6.573], [8.34, 1.938, 10.987], [9.644, 3.925, 5.756], [10.428, 0.563, 8.975], [1.647, 9.506, 11.514], [9.063, 10.432, 9.558], [4.219, 6.012, 6.893], [7.773, 5.666, 7.987], [6.551, 6.678, 5.968], [1.436, 2.325, 11.187], [4.851, 3.832, 11.073], [9.937, 3.81, 9.792], [0.819, 9.331, 6.8], [3.178, 9.883, 13.627], [2.749, 7.837, 8.315], [1.814, 3.294, 6.234], [8.122, 7.754, 9.831], [2.412, 1.447, 12.118], [0.669, 0.23, 13.645], [7.202, 6.447, 17.895], [5.33, 7.527, 14.434], [6.019, 4.172, 6.623], [0.948, 5.666, 8.573], [7.795, 0.508, 10.389], [6.431, 0.668, 9.537], [9.992, 1.498, 7.722], [9.716, 8.659, 11.875], [1.41, 1.772, 5.824], [3.833, 3.3, 9.961], [2.364, 9.515, 6.349], [7.235, 5.285, 6.478], [3.77, 7.034, 14.51], [2.293, 3.537, 10.518], [0.732, 7.653, 9.983], [9.319, 3.236, 11.175], [7.327, 5.496, 11.901], [4.112, 3.984, 8.54], [5.928, 7.349, 8.488], [10.37, 1.303, 6.14], [6.779, 5.613, 10.377], [0.153, 2.872, 12.041], [1.483, 3.366, 7.832], [7.5, 9.79, 11.519], [4.664, 10.038, 11.147], [8.547, 4.412, 11.958], [4.693, 1.066, 15.093], [8.346, 4.826, 5.361], [6.213, 4.927, 12.895], [3.983, 5.496, 21.233], [10.982, 0.245, 21.23], [9.063, 4.071, 18.975], [7.482, 8.024, 21.043], [5.705, 1.66, 19.432], [3.868, 3.732, 13.485], [3.849, 8.232, 18.874], [0.537, 4.832, 17.51], [2.361, 1.669, 19.486], [3.652, 4.459, 16.617], [10.983, 4.022, 22.618], [7.103, 0.285, 14.811], [9.231, 2.729, 22.99], [7.23, 1.68, 17.125], [2.232, 1.359, 21.512], [5.69, 3.609, 15.529], [5.732, 7.981, 22.998], [3.983, 4.021, 22.615], [6.269, 6.51, 15.218], [5.734, 1.358, 21.512], [1.81, 7.495, 16.982], [3.986, 9.747, 17.4], [5.775, 4.103, 18.543], [3.981, 2.77, 21.029], [3.799, 2.816, 15.363], [9.012, 1.56, 19.335], [2.236, 5.169, 23.049], [3.982, 0.243, 21.227], [9.232, 6.614, 21.53], [2.232, 2.728, 22.983], [5.679, 8.124, 12.977], [2.445, 5.655, 17.648], [9.233, 10.425, 23.046], [10.983, 5.498, 21.237], [7.66, 8.165, 18.818], [10.981, 9.278, 22.625], [2.261, 0.567, 17.853], [2.217, 6.836, 19.4], [5.732, 2.727, 22.984], [10.975, 2.774, 21.031], [9.053, 5.564, 17.539], [5.733, 5.168, 23.048], [10.961, 7.988, 18.656], [10.973, 8.025, 21.044], [9.23, 7.982, 23.005], [9.661, 1.457, 15.369], [7.481, 2.772, 21.03], [7.347, 9.517, 17.377], [9.232, 1.362, 21.515], [7.393, 2.79, 18.892], [5.735, 6.61, 21.526], [7.484, 4.021, 22.618], [9.353, 6.784, 19.363], [5.231, 8.955, 15.307], [9.519, 9.322, 18.813], [5.845, 0.039, 16.488], [3.982, 9.277, 22.622], [7.484, 5.497, 21.235], [2.234, 10.424, 23.043], [0.495, 3.263, 18.958], [5.731, 10.424, 23.044], [2.23, 7.982, 22.997], [9.234, 5.17, 23.05], [5.828, 5.281, 16.732], [4.111, 2.982, 18.967], [7.483, 9.276, 22.624], [9.778, 7.35, 16.865], [2.233, 6.611, 21.526], [7.483, 0.244, 21.23], [3.98, 8.022, 21.041], [5.741, 8.347, 19.3], [1.846, 2.207, 15.064], [2.965, 8.748, 15.563], [8.906, 9.77, 14.069], [7.478, 2.551, 15.029], [3.769, 1.883, 17.327], [5.432, -0.095, 13.256], [0.579, 1.784, 17.68], [7.914, 4.372, 16.43], [9.158, 0.459, 17.448], [2.631, 5.526, 13.021], [1.965, 9.421, 18.932], [2.42, 4.166, 19.079], [1.227, 10.349, 16.125], [6.086, 2.263, 12.973], [3.729, 7.858, 11.767], [0.14, 7.356, 14.856]]}, "notes_on_the_results": {"known_limit": "Where our DFT code holds a lanthanide's 4f shell in the core, it uses pslibrary's PAW files with an added f projector. That projector was set by agreement with VASP, so a repeat in VASP isn't wholly independent. "}, "run_times": ["melt and quench of 2 cells with the learned potential PET-MAD, 64 runs (160 atoms): 2,062 to 4,887 s each on 4 vCPUs (AMD EPYC, Intel Xeon).", "r²SCAN relaxation in our DFT code, 120 runs (160 atoms): 135 to 909 s each on 16 vCPUs (AMD EPYC, Intel Xeon).", "HSE06 single point in our DFT code, 3 runs (160 atoms): 547 to 818 s each on 16 vCPUs (AMD EPYC)."]}